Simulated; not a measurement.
{"property": "binding of a point defect to a dislocation", "host": "GaP", "host_structure": "zinc-blende", "dislocation": "Lomer edge dislocation", "burgers_vector": "1/2⟨110⟩, 3.86 Å long", "line": "⟨110⟩", "glide_plane": "{001}", "core": "Ga core", "form": "5/7 ring (rings as seen along the line)", "defect": "interstitial O", "series": ["Interstitials at the Lomer edge dislocation (Ga core) in GaP, by defect", "Interstitial O at the dislocations of GaP, by dislocation"], "definition": "The defect's energy in the perfect crystal less that at its best place found at the core, each over the same cell without it, so that a positive value means attraction. The defect is defined by the atoms added and removed, and may take any shape. The main value has the Fermi level at the middle of each method's own gap, and on each side the charge that HSE06 makes stable there, among those found. The cores' own bands keep their filling.", "cell": "A periodic cell of 560 atoms, 15.4 Å long along the line, has two straight dislocations of opposite sign. Each lies 19 Å from the nearest other, and the cell was strained to cancel its mean stress, except along the line. The two cores are chemically unlike, and can carry opposite charges, which shifts each one's electrostatic potential. One dislocation takes the defect.", "method": "Plane-wave PAW DFT in our DFT code, at 0 K, with no vibrations or spin–orbit coupling. Every run has a cutoff of 330 eV (the middle of its fade, and below the program's default for many elements) and Gaussian smearing of 0.01 eV. r²SCAN relaxed the structures, at its own lattice. The values in HSE06 and a dielectric-dependent r²SCAN hybrid (10.7% exact exchange, which is 1/ε∞ in r²SCAN) are single points on those. Each supercell's energy follows our DFT code's search for lower electronic states, magnetic ones included. The reference is a perfect supercell of 576 atoms with the same length along the line. Forces are under 0.02 eV/Å, at the k-point (¼, ¼, ¼). Charged cells have Kumagai and Oba's correction, with r²SCAN's static permittivity (a mean of 11.4), and the two cells are aligned by the potential at the atoms farthest from the cores. A charge counts only where our own test finds its carriers bound to the defect, and not spread through the cell or along a core. A carrier that only a hybrid's own relaxation would trap is missed.", "search": "At the core the learned potential PET-MAD made 93 relaxations, from unlike hollows and other places and from random leaps. At each charge of the main search another learned potential relaxed 73 starts. In 120 more in all, the interstitial had changed places with a near atom. DFT relaxed 11 structures: the lowest of those, and at other charges its own lowest and some with a bond opened. The perfect crystal was searched likewise, with 9 in DFT.", "known_errors": "This kind of calculation missed its small check against measurements. In Si, r²SCAN binds neutral O 44% and neutral B 90% more strongly than measured, and neutral Au 53% more weakly, though measurements average over sites. A weaker check of sites, mostly against images of nitride alloys, passed with 9 of 10: in eight cases in GaN, AlN and diamond (four from one experiment) r²SCAN puts the solute on the observed side of the core, as its size alone would, and in GaN it picks the dislocation that gathers more Al, but not the one that gathers more Mg. Binding energies in other hosts, and the charge levels, are unchecked. In 15 repeats, a cell with 1.8 times the atoms changed r²SCAN's binding by 0.025 eV (3%) on average, and by up to 0.08 eV (20%) for a charged dopant in GaAs. In 5, a longer line changed it by 0.016 eV (1%) on average. In 29 random cases, two searches from different seeds, one twice as wide and neither with exchanges of atoms, gave main values within 0.05 eV in 25. For a vacancy and an interstitial in SiC they differed by 0.6 and 0.7 eV (19 and 66%). In 6 cases the energy at some charge differed by over 0.1 eV, so the other charges and the levels are less sure. On 67 bindings in 14 semiconductors, r²SCAN in VASP differed by 0.024 eV (2%) on average, and at most by 0.18 eV (43%), for Cu in InP. That leaves out five in which VASP ended in another spin state, and those in which it gave no value. In 58 tests of r²SCAN, PBEsol and RPBE on small cells, these settings gave forces within 0.5% of those at 600 eV with the default cores.", "doubts": ["Some of these results are doubtful; see the notes after them."], "charge": {"at_the_core": 0, "in_the_perfect_crystal": 0}, "binding_energy_eV": {"r²SCAN": 1.55, "HSE06": 1.58, "dielectric-dependent r²SCAN hybrid": 1.59}, "by_charge": {"+2": {"r²SCAN at the core": "1 P + 1 Ga at 1.59–1.89 Å, 0.0 μB", "r²SCAN in the perfect crystal": "not calculated"}, "+1": {"r²SCAN at the core": "1 P + 1 Ga at 1.59–1.89 Å, 1.0 μB", "r²SCAN in the perfect crystal": "not calculated"}, "0": {"r²SCAN at the core": "1 P + 1 Ga at 1.58–1.89 Å, 0.0 μB", "r²SCAN in the perfect crystal": "1 P + 1 Ga at 1.57–1.82 Å, 0.0 μB", "binding_eV": {"r²SCAN": 1.55, "HSE06": 1.58}}, "−1": {"r²SCAN at the core": "not calculated", "r²SCAN in the perfect crystal": "4 Ga at 2.01–2.08 Å, 1.0 μB, and metastable, as freeing carriers to a band gains 1.31 eV"}, "−2": {"r²SCAN at the core": "leaves electrons in a band", "r²SCAN in the perfect crystal": "4 Ga at 2.04–2.05 Å, 0.0 μB"}}, "charge_levels": {"about": "Transitions between the charges that count, in eV above the perfect crystal's valence edge, so with no shallow, hydrogen-like ones. HSE06 has only the charges that r²SCAN makes stable, or nearly so, in or near its gap, at the core or in the crystal. The core's are given only within the window in which the clean core stays neutral, as judged by the clean array's bands and by opening a bond to trap two carriers.", "r²SCAN": {"crystal's_gap": 1.85, "in_the_perfect_crystal": {"0/−2": 1.68}, "window": [0.34, 1.14], "at_the_core": "none found", "binding_eV_with_the_Fermi_level_at_the_window's_ends": [1.55, 1.55]}, "HSE06": {"crystal's_gap": 2.23, "in_the_perfect_crystal": {"0/−2": 2.02}, "window": [0.5, 1.59], "at_the_core": {"+2/0": 0.54}, "binding_eV_with_the_Fermi_level_at_the_window's_ends": [1.65, 1.58]}}, "by_place": {"about": "r²SCAN's binding at each unlike place that it relaxed, with the charge 0 there and in the perfect crystal. ", "columns": ["x from the core's middle (Å)", "y", "the clean site's volume (% over the crystal's)", "nearest atoms", "binding (eV)"], "rows": [[0.8, 1.5, 10.2, "1 P + 1 Ga at 1.58–1.89 Å", 1.55], [-4.0, -0.2, 4.9, "1 P + 1 Ga at 1.59–1.87 Å"], [0.0, -0.8, -0.1, "2 Ga at 1.80 Å", 1.16]]}, "structures_in_r²SCAN": {"about": "Of the main states. Atoms are given in Å from the guest, with z along the line, and at the core y normal to {001}. The crystal's nearest neighbours are 2.36 Å apart. An interstitial's clean site is the six nearest atoms of the clean cell. A Löwdin charge depends on its basis, and suits only a comparison of the two places.", "clean_core": {"period_ang": 3.86, "in_7.71_ang_of_line": {"rings_of_3_4_5_or_7_atoms": {"5": 4, "7": 4}, "atoms_without_their_four_usual_neighbours": {"Ga bonded to 1 Ga and 3 P": 4}}, "shortest_and_longest_bonds_ang": {"Ga–P": [2.27, 2.62], "Ga–Ga": [2.42, 2.42]}, "least_and_greatest_bond_angle_deg": [99, 133]}, "at_the_core": {"ang_from_the_core's_middle": 1.7, "side": "away from the extra half-plane (stretched)", "clean_site's_Voronoi_volume_percent_over_the_crystal's": 10.2, "nearest_atoms": "1 P + 1 Ga at 1.58–1.89 Å", "host_atoms_that_moved_over_0.3_bonds": 0, "Lowdin_charge_e": -0.72, "moment_added_to_the_cell_muB": 0.0, "atoms": ["O 0.00 0.00 0.00", "P -1.16 1.08 0.00", "Ga 1.83 -0.44 0.00", "Ga -0.92 2.45 -1.97", "Ga -0.92 2.45 1.97", "P 2.06 -1.65 -1.98", "P 2.06 -1.65 1.98", "Ga -3.32 -0.19 0.00", "P 3.46 1.26 0.00", "Ga 0.39 -3.26 -1.92", "Ga 0.39 -3.26 1.93", "P -0.84 0.90 -3.84", "P -0.84 0.90 3.84", "Ga 1.55 -0.26 -3.85", "Ga 1.55 -0.26 3.85"]}, "in_the_perfect_crystal": {"nearest_atoms": "1 P + 1 Ga at 1.57–1.82 Å", "host_atoms_that_moved_over_0.3_bonds": 0, "Lowdin_charge_e": -0.74, "moment_added_to_the_cell_muB": 0.0, "relaxation_volume_from_the_cell's_pressure_ang3": 12.5, "atoms": ["O 0.00 0.00 0.00", "P 0.22 1.50 0.42", "Ga 0.25 -1.74 0.46", "Ga -0.90 2.13 -1.52", "P 1.41 -2.21 -1.50", "P -2.04 -2.21 0.49", "Ga 2.51 1.98 0.48", "Ga -0.87 1.97 2.44", "P 1.39 -2.11 2.45", "P 0.24 1.12 -3.34", "P -3.05 1.12 -1.44", "Ga 0.25 -1.26 -3.33", "Ga -3.04 -1.26 -1.43", "P 3.57 1.09 -1.44", "P -3.06 1.09 2.40", "Ga 3.58 -1.29 -1.44", "Ga -3.07 -1.29 2.41"]}}, "notes_on_the_results": {"doubts": ["So whatever happens over about 5 Å from a core may owe more to the cell than to a lone dislocation."]}, "run_times": ["r²SCAN relaxation of the host alone in the dipole's cell, with a search for lower electronic states, in our DFT code (560 atoms): 37 s on one H200.", "a search of a defect's sites and shapes, with the learned potential PET-MAD, 2 runs (560 to 576 atoms): 249 to 916 s each on 16 vCPUs (AMD EPYC, Intel Xeon).", "r²SCAN relaxation of the defect in the dipole's cell, with a search for lower electronic states, in our DFT code, 11 runs (561 atoms): 41 to 103 s each on one H100.", "relaxations with a learned potential, and not DFT, 13 runs (561 to 577 atoms): 8 to 15 s each on one shared H100.", "r²SCAN relaxation of the host after the guest has left, in the dipole's cell, with a search for lower electronic states, in our DFT code (560 atoms): 61 s on one H100.", "HSE06 single point of the defect in the dipole's cell, with a search for lower electronic states, in our DFT code, 3 runs (561 atoms): 93 to 100 s each on one H100.", "HSE06 single point of the host alone in the dipole's cell, with a search for lower electronic states, in our DFT code (560 atoms): 84 s on one H200.", "r²SCAN relaxation of carriers that the clean core traps, in the dipole's cell, with a search for lower electronic states, in our DFT code (560 atoms): 41 s on one H200.", "HSE06 single point of carriers that the clean core traps, in the dipole's cell, with a search for lower electronic states, in our DFT code (560 atoms): 81 s on one H100.", "r²SCAN relaxation of carriers that the clean core traps, in the dipole's cell, with a search for lower electronic states, in our DFT code (560 atoms): 63 s on one H100.", "dielectric-dependent r²SCAN hybrid single point of the defect in the dipole's cell, with a search for lower electronic states, in our DFT code (561 atoms): 121 s on one H100.", "dielectric-dependent r²SCAN hybrid single point of the host alone in the dipole's cell, with a search for lower electronic states, in our DFT code (560 atoms): 104 s on one H200.", "r²SCAN relaxation of the host alone in the perfect supercell, with a search for lower electronic states, in our DFT code (576 atoms): 35 s on one H200.", "r²SCAN relaxation of the defect in the perfect supercell, with a search for lower electronic states, in our DFT code, 8 runs (577 atoms): 43 to 131 s each on one H200.", "r²SCAN relaxation of the defect in the perfect supercell, with a search for lower electronic states, in our DFT code (577 atoms): 48 s on one H100.", "HSE06 single point of the defect in the perfect supercell, with a search for lower electronic states, in our DFT code (577 atoms): 90 s on one H200.", "HSE06 single point of the host alone in the perfect supercell, with a search for lower electronic states, in our DFT code (576 atoms): 79 s on one H200.", "HSE06 single point of the defect in the perfect supercell, with a search for lower electronic states, in our DFT code (577 atoms): 99 s on one H100.", "dielectric-dependent r²SCAN hybrid single point of the defect in the perfect supercell, with a search for lower electronic states, in our DFT code (577 atoms): 122 s on one H200.", "dielectric-dependent r²SCAN hybrid single point of the host alone in the perfect supercell, with a search for lower electronic states, in our DFT code (576 atoms): 112 s on one H200."]}